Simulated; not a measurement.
{"formula": "PtSiSb", "space_group": "P2_1/c", "property": "band gap under pressure", "method": {"name": "r²SCAN, from cells of slightly less and more volume with the shape and atoms relaxed, at 0 K", "program": "dft", "known_error": "In our tests of r²SCAN on nine mostly stiff crystals without moments, the gap's dE/d ln V was on average 1.0 eV from the measured one and its dE/dP 7 meV per GPa, though a soft crystal's error per GPa can be many times that."}, "notes": ["The slopes leave out spin–orbit coupling, which can change them."], "caution": "The crystal's structure or ground state is in some doubt; see the notes after the results.", "structure": {"cell": {"a": 6.414, "b": 6.357, "c": 6.422, "beta": 115.39}, "sites": [["Pt", "4e", 0.212, 0.0159, 0.211], ["Si", "4e", 0.151, 0.1398, 0.8311], ["Sb", "4e", 0.3385, 0.6217, 0.1473]], "relaxed_in": "r²SCAN", "starting_structure": "a calculated one from the Alexandria database"}, "values": {"gap_slope_with_pressure_meV_per_GPa": 25.5, "gap_slope_with_log_volume_eV": -3.38, "least_direct_gap_slope_with_log_volume_eV": -4.3, "hydrostatic_bulk_modulus_GPa": 133}, "ground_state": {"method": "r²SCAN", "program": "dft", "energy_above_hull_meV_per_atom": 9, "band_gap_eV": 0.18, "band_gap_with_spin_orbit_eV": 0.21, "magnetic_order": "none"}, "notes_on_the_results": {"notes": ["With 1% less and more volume (steps of 0.01 in ln V), and the shape and atoms relaxed, the pressure changes by +1.36 and −1.29 GPa, which is a bulk modulus of 133 GPa. Each 1% of volume changes a by 0.32%, b by 0.29% and c by 0.31%, and the angles too.", "The r²SCAN gap changes by +34 meV when squeezed and by −34 meV when stretched, so dE/d ln V is −3.38 eV and dE/dP is 25.5 meV per GPa.", "The least direct gap changes by +44 meV when squeezed and by −42 meV when stretched, so its dE/d ln V is −4.30 eV and its dE/dP is 32.4 meV per GPa.", "The remaining notes are on the crystal's structure and ground state.", "The crystal lies 9 meV per atom above another structure of this formula, a measured one (COD 1536208) in space group Pbca.", "Without spin–orbit coupling, a narrow gap in r²SCAN of a compound of Sb, Te, Hg or Tl can be too wide as well as too narrow."]}, "run_times": {"this_property": ["r²SCAN relaxation in a fixed cell, 7 runs (12 atoms, 180 k-points): from 12 s (1 step) to 22 s (5 steps) on 16 vCPUs (AMD EPYC), summing to 2.1 min.", "r²SCAN single point with band energies, 3 runs (12 atoms, 90 k-points, bands at 183 k-points): 11 to 16 s each on 16 vCPUs (AMD EPYC), summing to 40 s.", "Together these used 44 vCPU-minutes."]}}